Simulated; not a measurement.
{"formula": "Rb2LiInAs2", "space_group": "Ibam", "property": "refractive index and optical absorption", "method": {"name": "r²SCAN+rVV10 by independent particles, moved to HSE06's gap, without excitons, local fields, phonons or spin–orbit coupling", "program": "dft", "known_error": "In our tests on 54 crystals with direct gaps over 1.2 eV, it missed the refractive index measured below the gap by 3% on average, while Abbe numbers were about a quarter too high, and absorption near the edge was often only half the measured."}, "notes": ["The onsets share the error of HSE06's gap. In our tests on 150 semiconductors to which it gave 1 to 4 eV, HSE06 missed the measured gap by 0.3 eV on average, and was up to about 1 eV too narrow in ionic ones.", "The remaining notes are on the crystal's structure and ground state.", "The gap in r²SCAN+rVV10 is typically 20 to 30% too narrow, by our tests."], "caution": "Some of these results are doubtful; see the notes after them.", "values": {"refractive_index_at_long_wavelengths": 2.69, "electronic_permittivity": 7.24, "refractive_index_at_589_nm": 3.2, "refractive_index_at_589_nm_by_polarisation": {"along a": 3.13, "along b": 3.16, "along c": 3.31}, "birefringence_at_long_wavelengths": 0.175, "birefringence_at_589_nm": 0.184, "abbe_number": null, "onset_of_direct_absorption_at_1_per_μm_eV": 1.66, "onset_above_band_gap_eV": 0.21, "onset_of_direct_absorption_at_10_per_μm_eV": 2.32, "direct_absorption_at_589_nm_per_μm": 4.7, "efficiency_of_an_ideal_solar_cell_0.5_μm_thick_by_direct_absorption_percent": 25.5}, "structure": {"cell": {"a": 6.516, "b": 15.864, "c": 6.615}, "sites": [["Rb", "8j", 0.235, 0.1748, 0], ["Li", "4a", 0, 0, 0.25], ["In", "4b", 0.5, 0, 0.25], ["As", "8j", 0.2394, 0.4068, 0]], "relaxed_in": "r²SCAN+rVV10", "starting_structure": "a calculated one, made by putting other elements into a structure from the Materials Project or the Crystallography Open Database and relaxing it with the learned potential PET-OMat"}, "ground_state": {"method": "r²SCAN+rVV10", "program": "dft", "energy_above_hull_meV_per_atom": 13, "magnetic_order": "none"}, "notes_on_the_results": {"notes": ["Every transition is moved up by 0.26 eV, which makes the least direct gap 1.53 eV, as in HSE06. The band gap in HSE06 is 1.45 eV, and without phonons nothing is absorbed between the two.", "The transition across r²SCAN+rVV10's least direct gap, at Γ, is allowed: its Kane energy 2|p|²/m is 2.32 eV, as a mean over polarisations (7.0 along a, 0.00 along b and 0.00 along c). Another strong transition lies only 0.13 eV higher, and isn't counted.", "Some polarisation reaches 1 per μm at 1.56 eV, and at 1.97 eV all of them do, a spread of 0.41 eV. By axis, it is first reached at 1.56 eV along a, 1.97 eV along b and 1.69 eV along c.", "Up to 9 eV, the mean ε₂, smoothed by 0.1 eV, has a peak of 12 at 4.5 eV.", "Light of 589 nm lies above the direct gap, so the index there is the real part of a complex one, which we haven't tested and which can change fast with the wavelength. The mean index rises by 0.2160 from 656 to 486 nm, for an Abbe number of 10.2, which doesn't count, since the crystal absorbs at or near those wavelengths.", "Sunlight (AM1.5G) offers 30.8 mA/cm² above the band gap of 1.45 eV, of which a film 500 nm thick on a mirror, with no reflection at its front, absorbs 24.1 by direct transitions. With only the radiative loss of a perfect absorber with that gap, a film's efficiency would be 25.5%.", "The remaining notes are on the crystal's structure and ground state.", "The crystal lies 13 meV per atom above another structure of this formula, one built by analogy with a form of K₂LiInAs₂, in space group Cmce."]}, "run_times": {"this_property": ["HSE06 single point with band energies (12 atoms, 48 k-points, bands at 3 k-points): 19 s on 16 vCPUs (AMD EPYC).", "r²SCAN+rVV10 single point with independent-particle optics (12 atoms, 72 k-points, 36-point k-mesh for the optics, 125 bands, k·p interpolation between the k-points): 49 s on 4 vCPUs (Intel Xeon).", "r²SCAN+rVV10 single point with independent-particle optics (12 atoms, 72 k-points, 1 k-point for the optics, 20 empty bands): 30 s on 4 vCPUs (Intel Xeon).", "Together these used 10 vCPU-minutes."]}}